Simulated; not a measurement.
{"formula": "Pr2Ni2Sn", "space_group": "Immm", "property": "electric field gradients and quadrupole couplings", "method": {"name": "r²SCAN", "program": "our DFT code", "known_error": "In our tests on 74 crystals, 83 quadrupole couplings of various elements lay typically 10% from the measured ones, and within 25% four times in five, though small ones can be far off."}, "notes": ["The gradients are for atoms at rest. Vzz is the tensor's principal value of largest size. A coupling is the size of eQVzz/h, for the isotope's tabulated quadrupole moment Q (Stone, IAEA, INDC(NDS)-0833, 2021).", "Spin–orbit coupling is left out, which can move the gradients at and beside Sn. In our tests it moved some heavy elements' by next to nothing, and Bi's in Bi₂Se₃ by over half.", "The gradient at Ni is less sure than the known error says. In our repeats of gradients over 0.3 × 10²¹ V/m² that passed our other checks, our DFT code's and VASP's sizes differed by over a quarter at 17 of 48 sites of Ni and 12 of 44 of Ir, against 4% of all others.", "In our tests on five metals of lanthanides with 4f in the core, each relaxed in both codes, our DFT code's and VASP's gradients at atoms other than the lanthanide and Pt differed by up to a quarter, and small ones and their asymmetries by more.", "Any hyperfine field from the 4f moments of Pr is left out.", "The remaining notes are on the crystal's structure and ground state.", "Pr is calculated as trivalent, with its 4f electrons held in the core, so their moment and levels are left out. Its PAW file is pslibrary's, regenerated with an added f projector that was set by agreement with VASP.", "The ground state's values with spin–orbit coupling are our DFT code's without it, plus the changes that VASP finds in r²SCAN, since our DFT code can't add it with our PAW files that hold 4f electrons in the core."], "caution": "Some of these results are doubtful; see the notes after them.", "values": {"sites": {"Pr": {"Vzz_1e21_V_per_m2": null}, "Ni": {"Vzz_1e21_V_per_m2": 5.35, "asymmetry": 0.53, "Vzz_axis": "along c", "isotope": "61Ni", "quadrupole_coupling_size_MHz": 21.0, "highest_NQR_line_MHz": 11.0}, "Sn": {"Vzz_1e21_V_per_m2": -3.7, "asymmetry": 0.46}}}, "structure": {"cell": {"a": 4.351, "b": 5.735, "c": 8.731}, "sites": [["Pr", "4i", 0, 0, 0.2983], ["Ni", "4g", 0, 0.2895, 0], ["Sn", "2b", 0, 0.5, 0.5]], "relaxed_in": "r²SCAN", "starting_structure": "a calculated one from the Materials Project"}, "ground_state": {"method": "r²SCAN", "program": "our DFT code", "energy_above_hull_meV_per_atom": 48, "magnetic_order_without_4f_moments": "none"}, "notes_on_the_results": {"notes": ["In 10²¹ V/m², Vzz comes out as +8.7 (asymmetry 0.09) at Pr. That isn't given as a value, since the 4f electrons are frozen as a round shell, which leaves out their own gradient.", "By Löwdin's projections, Ni's d orbitals hold 8.91 electrons, and dxy + dx²−y² − (dxz + dyz)/2 − dz² is −0.03, with z along the axis of Vzz. These counts move charge from anions to cations, so they compare only between sites with like neighbours, and to about 0.03 electron. A positive imbalance makes Vzz more positive, but uneven p orbitals, which aren't counted, often outweigh it.", "At Sn, a coarser mesh of k-points may change the gradient by up to a quarter, or by 0.04 × 10²¹ V/m² where it is small."]}, "run_times": {"this_property": ["Our DFT code, r²SCAN single point with electric field gradients (5 atoms, 4,000 k-points): 23 s on 16 vCPUs (AMD EPYC).", "Our DFT code, r²SCAN single point with electric field gradients (5 atoms, 1,728 k-points): 35 s on 4 vCPUs (AMD EPYC).", "Our DFT code, r²SCAN single point (5 atoms, 864 k-points): 45 s on 4 vCPUs (AMD EPYC).", "Together these used 11 vCPU-minutes."]}}